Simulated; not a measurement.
{"formula": "Ti12Ga3Al", "space_group": "P4/mmm", "property": "orbital make-up of the electronic states", "method": {"name": "r²SCAN, with Löwdin's projections of the states", "program": "our DFT code", "known_error": "In our tests on 61 crystals, our DFT code and VASP agreed within 0.05 eV on a centre and 1 point on a share nine times in ten, but another choice of orbitals often changes a share by 10 to 60% of itself, and typically moves a centre by 0.1 eV, or by 0.3 for an early metal's d and 0.7 for a metal's p."}, "notes": ["Our DFT code projects the states on free atoms' orbitals, made orthogonal by Löwdin's method, and our own script averages over energy, so counts and shares are approximate.", "A shell's centre is the mean energy of the middle 80% of its filled states, over all its element's atoms, and its marks are the means around their 10% and 90% points. Its count includes its share of the bonds, so a formally empty shell has one too.", "Energies are from the Fermi level, and states are counted down to −17 eV. A shell may have gaps between its marks, so its centre is a mean and needn't be a level. Weight in a distant band can pull a mark far out, and the centre too.", "Densities of states are of both spins, and are converged to about 5%, except beside narrow peaks and in dips. Those at the Fermi level are averaged over about 0.1 eV, so beside a steep edge they take in its tail.", "The rest of the states lies in shells that aren't named, such as most elements' outer s, or in no orbital, as between the atoms. Most metals' empty p shells aren't projected on, so their neighbours' counts and shares take in part of that weight."], "caution": "The crystal's structure or ground state is in some doubt; see the notes after the results.", "values": {"filled_shells": {"Ti 3d": {"electrons_per_atom": 2.9, "centre_eV": -1.3, "lower_mark_eV": -3.3, "upper_mark_eV": -0.3}, "Ga 4s": {"electrons_per_atom": 1.2, "centre_eV": -7.07, "lower_mark_eV": -8.1, "upper_mark_eV": -4.6}, "Ga 4p": {"electrons_per_atom": 2.7, "centre_eV": -2.63, "lower_mark_eV": -4.4, "upper_mark_eV": -1.4}, "Al 3p": {"electrons_per_atom": 2.6, "centre_eV": -2.5, "lower_mark_eV": -4.4, "upper_mark_eV": -1.3}}, "states_at_the_fermi_level_per_eV_per_atom": 0.87, "mean_states_per_eV_per_atom_in_ranges_from_the_fermi_level": {"−1.5 to 0 eV": 0.93, "−0.3 to 0 eV": 0.94, "0 to 0.3 eV": 0.76, "0 to 1.5 eV": 0.92}, "shares_at_the_fermi_level_percent": {"Ti 3d": 85, "Ga 4p": 4, "Al 3p": 1, "the rest": 9}, "states_at_the_fermi_level_per_eV_per_atom_of_its_element": {"Ti 3d": 0.98, "Ga 4s": 0.013, "Ga 4p": 0.18, "Al 3p": 0.16}}, "structure": {"cell": {"a": 4.035, "c": 15.999}, "sites": [["Ti", "1a", 0, 0, 0], ["Ti", "1b", 0, 0, 0.5], ["Ti", "2g", 0, 0, 0.2481], ["Ti", "4i", 0, 0.5, 0.1245], ["Ti", "4i", 0, 0.5, 0.3737], ["Ga", "1c", 0.5, 0.5, 0], ["Ga", "2h", 0.5, 0.5, 0.249], ["Al", "1d", 0.5, 0.5, 0.5]], "relaxed_in": "r²SCAN", "starting_structure": "a calculated one from the Alexandria database"}, "ground_state": {"method": "r²SCAN", "program": "our DFT code", "energy_above_hull_meV_per_atom": 15, "magnetic_order": "antiferromagnetic"}, "notes_on_the_results": {"notes": ["Within 1.5 eV of the Fermi level the density of states, per eV and atom and averaged over about 0.1 eV, is highest (1.80) at +0.65 eV. It stays above half of that from +0.23 to +0.93 eV. Within 1.5 eV of the Fermi level it is lowest (0.26) at +1.20 eV.", "The remaining notes are on the crystal's structure and ground state.", "DFT often gives a metal weak moments that the real one lacks, so this one's may not be real."]}, "run_times": {"this_property": ["Our DFT code, r²SCAN single point with density of states (16 atoms, 243 k-points, 1,280-point k-mesh for the density of states, spin-polarised): 1.9 min on 16 vCPUs (AMD EPYC)."]}}